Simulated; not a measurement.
{"formula": "BaYCoMnO5", "space_group": "Cm", "property": "Bader charges", "method": {"name": "r²SCAN+U (U = 2.3 eV on Co and 1.7 eV on Mn), with Bader's analysis of the density", "program": "our DFT code", "known_error": "In our tests on over 100 crystals, our DFT code's and VASP's mean charges of an element differed by 0.01 e in the median, and by about 0.3 e at most, in perchlorates, where our DFT code's match a calculation with all the electrons."}, "notes": ["A Bader charge is not an oxidation state: in a salt it's usually smaller, and in an alloy it also counts how the atoms share the space.", "Our own script averages the atoms' charges, and gives any maximum of the density on a bond between two like atoms of a non-metal or metalloid to those atoms.", "Electrons between the atoms, as in an electride, count as an atom's unless the density has a maximum there.", "The remaining notes are on the crystal's structure and ground state.", "r²SCAN+U can choose the wrong magnetic order, or give one to a crystal that really has none.", "With a U, an order of the d orbitals can distort a crystal far more than it really does."], "caution": "The crystal's structure or ground state is in some doubt; see the notes after the results.", "structure": {"cell": {"a": 5.522, "b": 5.503, "c": 7.591, "beta": 90.04}, "sites": [["Ba", "2a", 0, 0, 0], ["Y", "2a", 0.004, 0, 0.5176], ["Co", "2a", 0.5017, 0, 0.7463], ["Mn", "2a", 0.5031, 0, 0.2763], ["O", "2a", 0.5051, 0, 0.0122], ["O", "4b", 0.2533, 0.25, 0.3235], ["O", "4b", 0.2548, 0.2496, 0.6945]], "relaxed_in": "r²SCAN+U (U = 2.3 eV on Co and 1.7 eV on Mn)", "starting_structure": "a calculated one from the Materials Project"}, "values": {"mean_charges_e": {"Ba": 1.56, "Y": 2.24, "Co": 1.34, "Mn": 1.66, "O": -1.36}, "mean_basin_volumes_Å3": {"Ba": 21.8, "Y": 12.0, "Co": 9.4, "Mn": 9.2, "O": 12.6}}, "ground_state": {"method": "r²SCAN+U", "program": "our DFT code", "energy_above_hull_meV_per_atom": 39, "magnetic_order": "ferrimagnetic", "kind_of_order_is_decided_in_this_method": false}, "notes_on_the_results": {"notes": ["The remaining notes are on the crystal's structure and ground state.", "The crystal's structure is within 0.1 Å of space group P4mm.", "The crystal's relaxation began in space group Pm with 18 atoms in the primitive cell, and ended within 0.03 Å of the higher symmetry of space group Cm.", "Another structure of this formula, one from the Materials Project in space group P4/nmm, lies 30 meV per atom below the crystal.", "The crystal comes out as a metal with its U, which suits insulators: a U favours moments, and an order of charges or orbitals that would open a gap can be missed."]}, "run_times": {"this_property": ["Our DFT code, r²SCAN+U single point with Bader charges (18 atoms, 420 k-points, spin-polarised): 5.2 min on 16 vCPUs (AMD EPYC)."]}}